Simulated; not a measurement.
{"formula": "Ba3Ta2S8", "space_group": "R-3m", "property": "Bader charges", "method": {"name": "r²SCAN+rVV10, with Bader's analysis of the density", "program": "our DFT code", "known_error": "In our tests on over 100 crystals, our DFT code's and VASP's mean charges of an element differed by 0.01 e in the median, and by about 0.3 e at most, in perchlorates, where our DFT code's match a calculation with all the electrons."}, "notes": ["A Bader charge is not an oxidation state: in a salt it's usually smaller, and in an alloy it also counts how the atoms share the space.", "Our own script averages the atoms' charges, and gives any maximum of the density on a bond between two like atoms of a non-metal or metalloid to those atoms.", "The values leave out spin–orbit coupling.", "The remaining notes are on the crystal's structure and ground state.", "The gap in r²SCAN+rVV10 is typically 20 to 30% too narrow, by our tests."], "values": {"mean_charges_e": {"Ba": 1.56, "Ta": 2.08, "S": -1.1}, "mean_basin_volumes_Å3": {"Ba": 27.4, "Ta": 14.2, "S": 31.3}}, "structure": {"cell": {"a": 6.885, "c": 26.408}, "sites": [["Ba", "3a", 0, 0, 0], ["Ba", "6c", 0, 0, 0.2064], ["Ta", "6c", 0, 0, 0.4065], ["S", "6c", 0, 0, 0.321], ["S", "18h", 0.1572, 0.8428, 0.1043]], "relaxed_in": "r²SCAN+rVV10", "starting_structure": "a calculated one from the Alexandria database"}, "ground_state": {"method": "r²SCAN+rVV10", "program": "our DFT code", "energy_above_hull_meV_per_atom": 29, "magnetic_order": "none"}, "notes_on_the_results": {"notes": ["The remaining notes are on the crystal's structure and ground state.", "The crystal lies 29 meV per atom above another structure of this formula, a measured one (COD 1530515) in space group P2/m."]}, "run_times": {"this_property": ["Our DFT code, r²SCAN+rVV10 single point with Bader charges (13 atoms, 128 k-points): 33 s on 4 vCPUs (AMD EPYC)."]}}